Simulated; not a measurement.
{"formula": "CaZn3O4", "space_group": "Cm", "property": "point defect", "of": {"defect": "interstitial H"}, "method": {"name": "r²SCAN supercell at one k-point, searched from several starting structures in PBEsol, corrected for its size, and set against HSE06's band edges", "program": "VASP 6.6.1, with our DFT code for the band edges and the permittivity, and pydefect 0.10.1 for the correction", "known_error": "Hydrogen's levels were 0.07 eV from measured ones on average in eight semiconductors, though in wide gaps it came out deep where a shallow state is also seen; formation energies were 0.5 eV off for Schottky and Frenkel pairs, nearly all in halides, and a like calculation of neutral oxygen vacancies was 0.8 eV off."}, "notes": ["Charges from +1 to −1 were calculated, in a supercell of 72 atoms whose images lie 10.1 Å apart. There, at one mean-value k-point, away from Γ, VASP relaxed twelve defect structures with PBEsol, and then, with r²SCAN, the best at each charge that the defect held. A relaxation stops, often at its first step in the second functional, once it is predicted to gain under 4 meV more in the first or 8 meV in the second, and that gain is counted. One that runs out of steps may have up to 50 meV left. The size correction (after Kumagai and Oba) uses a static permittivity of 8.8 to 9.5 by axis.", "Only its likeliest places were calculated, so a lower one may have been missed. Only the nearest neighbours are listed, so longer bonds may be left out. HSE06 often makes so wide a gap too narrow, by a few tenths of an eV or, in the widest, by over 2 eV, so levels may lie further from one edge or both than is given, and one just inside the true gap may be missed. The edges' error also passes into the formation energies of charged states, and of those with a shallow or localised carrier.", "The remaining notes are on the crystal's structure and ground state.", "The gap of an oxide of Zn, Cd, In or tetravalent Sn in r²SCAN is often half the real one."], "caution": "The crystal's structure or ground state is in some doubt; see the notes after the results.", "structure": {"cell": {"a": 12.103, "b": 3.374, "c": 5.784, "beta": 117.89}, "sites": [["Ca", "2a", 0, 0, 0], ["Zn", "2a", 0.2402, 0, 0.8913], ["Zn", "2a", 0.5006, 0, 0.4877], ["Zn", "2a", 0.7557, 0, 0.4133], ["O", "2a", 0.0552, 0, 0.6887], ["O", "2a", 0.3087, 0, 0.2922], ["O", "2a", 0.5742, 0, 0.2545], ["O", "2a", 0.7935, 0, 0.7895]], "relaxed_in": "r²SCAN", "starting_structure": "a calculated one from the Alexandria database"}, "values": {"host_band_gap_eV": 3.02, "stable_charges": [1, 0], "transition_levels": [{"charges": "+1/0", "above_valence_band_eV": 2.98, "below_conduction_band_eV": 0.04, "kind": "shallow donor"}], "formation_energy_with_fermi_level_at_valence_band_top_eV": {"+1": -1.61, "0": 1.37, "-1": 4.86}, "formation_energy_with_fermi_level_in_mid_gap_eV": -0.1, "growth_for_these_energies": {"favours_the_defect": "most", "chemical_potentials_from_elements_at_0_K_eV": {"H": -0.71}, "in_equilibrium_with": ["H₂ gas at 1000 K and 1 bar"]}}, "ground_state": {"method": "r²SCAN", "program": "our DFT code", "energy_above_hull_meV_per_atom": 100, "magnetic_order": "none"}, "notes_on_the_results": {"notes": ["Aligned by the mean electrostatic potential, HSE06's valence-band top lies 0.85 eV below r²SCAN's, and its conduction-band bottom 0.36 eV above r²SCAN's, whose gap is 1.81 eV with the supercell's settings. Unless it is said below, a deep level stays put while those edges move, so its depth changes by that edge's shift.", "The level (+1/0) is shallow: no deeper state of its electron was found by a search that began in PBEsol, and a hydrogen-like model with a calculated band mass of 0.26 free-electron masses binds it by roughly 0.043 eV. No negative state was found to be stable in the gap (though the crossing (+1/−1) lies only 0.21 eV inside the conduction band).", "At a charge of +1, it has 1 O at 0.98 Å.", "At a charge of −1 it or the atoms near it can rearrange, but the best such structure that was found misses being stable by 0.47 eV where it comes nearest: it has 1 Zn at 1.68 Å and 2 Ca at 2.22 Å.", "H₂ is taken as no richer than at 1000 K and 1 bar, and all else is at 0 K. Steam and hydrogen's other gaseous compounds are counted only as solids at 0 K, so in a crystal that hydrogen reduces easily the true formation energy is higher. With the Fermi level less than 1.61 eV above the valence-band top its energy is below zero, so it would form until it had pushed the Fermi level back.", "The remaining notes are on the crystal's structure and ground state.", "Learned potentials relaxed some other structures of this formula and put them higher, and DFT didn't calculate them, so one may still be lower."]}, "run_times": {"this_property": ["Our DFT code, r²SCAN single point (8 atoms, 96 k-points): 8 s on 4 vCPUs (AMD EPYC).", "Our DFT code, HSE06 single point with band energies (8 atoms, 108 k-points, bands at 1 k-point): 39 s on 16 vCPUs (AMD EPYC).", "Our DFT code, r²SCAN single point with band energies (8 atoms, 225 k-points, bands at 4 k-points): 11 s on 4 vCPUs (AMD EPYC).", "Our DFT code, r²SCAN DFPT Γ-point phonons, permittivity and Born charges with their ground state (8 atoms, 135 k-points, further k-points of its own for the field's response): 37 s on 16 vCPUs (AMD EPYC).", "pydefect, finite-size charge corrections, 12 runs: 2 to 3 s each on 4 vCPUs (Intel Xeon), summing to 25 s.", "Its runs, timed or not, include those on the perfect crystal, and any on an element, but not those behind its hull of competing phases."]}}